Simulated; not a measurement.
{"formula": "Ta12MoO33", "space_group": "C2", "property": "dielectric response", "method": {"name": "r²SCAN perturbation theory, at 0 K", "program": "dft", "known_error": "In our tests against measurements, in r²SCAN, electronic permittivities under 5, in transition metals' compounds, were typically 10% off (4 crystals), and static ones from 20 to 40 were 16% off (20, mostly measured at room temperature)."}, "notes": ["The indices and the reflectance, at normal incidence, hold well below the gap and above the vibrations, and the polarisability is by Clausius and Mossotti's relation. A single permittivity is a mean over directions, and the single index and the reflectance follow from the mean electronic permittivity. The principal indices are listed lowest first, and the birefringence is their spread.", "Tensors have x along a and y in the plane of a and b, and a Born tensor is that of the atom at its site's listed position, with a row for each direction of the field. An element's sites are numbered in the structure's order.", "The listed frequencies are harmonic, at Γ and transverse, with each degenerate set given once. Stability away from Γ wasn't calculated.", "The static permittivity is for a cell that keeps its shape, so it leaves out any part from a piezoelectric strain.", "The values leave out spin–orbit coupling.", "The remaining notes are on the crystal's structure and ground state.", "The gap in r²SCAN is typically 20 to 30% too narrow, by our tests."], "caution": "Some of these results are doubtful; see the notes after them.", "structure": {"cell": {"a": 22.381, "b": 3.821, "c": 17.799, "beta": 123.43}, "sites": [["Ta", "4c", 0.035, 0.0015, 0.2862], ["Ta", "4c", 0.0831, 0, 0.6192], ["Ta", "4c", 0.1305, 0.504, 0.2322], ["Ta", "4c", 0.1337, 0.9953, 0.955], ["Ta", "4c", 0.2016, 0.0007, 0.5263], ["Ta", "4c", 0.2474, 0.4982, 0.1372], ["Mo", "2a", 0, 0.2481, 0], ["O", "2b", 0, -0.0002, 0.5], ["O", "4c", 0.0241, 0.0008, 0.6738], ["O", "4c", 0.0337, 0.5005, 0.0982], ["O", "4c", 0.049, -0.0001, 0.8442], ["O", "4c", 0.0504, 0.5015, 0.2696], ["O", "4c", 0.0719, 0.999, 0.0135], ["O", "4c", 0.0898, 0.5, 0.6311], ["O", "4c", 0.1058, 0.002, 0.2307], ["O", "4c", 0.1225, 0.0011, 0.4029], ["O", "4c", 0.1472, 0.0004, 0.5739], ["O", "4c", 0.1492, 0.4976, 0.9905], ["O", "4c", 0.1751, -0.0009, 0.7498], ["O", "4c", 0.1786, 0.4992, 0.1748], ["O", "4c", 0.1969, -0.0015, 0.9183], ["O", "4c", 0.2074, 0.501, 0.3491], ["O", "4c", 0.2218, 0.5008, 0.5189], ["O", "4c", 0.2233, -0.0019, 0.1013]], "relaxed_in": "r²SCAN", "starting_structure": "a calculated one from the Materials Project"}, "values": {"static_permittivity": 30.7, "electronic_permittivity": 4.54, "ionic_permittivity": 26.2, "refractive_index": 2.13, "principal_refractive_indices": [2.108, 2.127, 2.154], "birefringence": 0.046, "reflectance_below_the_gap": 0.13, "electronic_polarisability_Å3_per_formula_unit": 82.0, "static_permittivity_tensor": [[25.9, 0, 0.9], [0, 40.0, 0], [0.9, 0, 26.3]], "electronic_permittivity_tensor": [[4.54, 0, 0.04], [0, 4.45, 0], [0.04, 0, 4.62]], "born_charges_e": [{"site": "Ta1", "mean": 7.08, "tensor": [[6.8, 0.01, 0.77], [-0.16, 6.43, -0.08], [0.8, 0, 8.0]]}, {"site": "Ta2", "mean": 8.54, "tensor": [[8.09, 0, -0.19], [0, 9.56, 0.06], [0.13, 0, 7.96]]}, {"site": "Ta3", "mean": 6.85, "tensor": [[6.24, -0.11, -0.34], [0.26, 6.55, 0.39], [-0.06, -0.03, 7.75]]}, {"site": "Ta4", "mean": 6.98, "tensor": [[7.9, 0.03, 0.02], [-0.4, 6.69, 0.26], [0.26, -0.11, 6.35]]}, {"site": "Ta5", "mean": 7.21, "tensor": [[6.74, 0, 0.31], [-0.05, 6.68, -0.03], [0.69, 0, 8.22]]}, {"site": "Ta6", "mean": 7.0, "tensor": [[8.03, -0.01, -0.72], [0.11, 6.42, -0.2], [-0.67, 0.01, 6.56]]}, {"site": "Mo", "mean": 4.67, "tensor": [[4.96, 0, 0.85], [0, 4.14, 0], [-0.87, 0, 4.92]]}, {"site": "O1", "mean": -2.98, "tensor": [[-1.99, 0, -1.73], [0, -1.17, 0], [-1.75, 0, -5.78]]}, {"site": "O2", "mean": -2.69, "tensor": [[-5.29, 0.01, 1.58], [-0.04, -0.99, -0.01], [1.48, 0, -1.8]]}, {"site": "O3", "mean": -2.1, "tensor": [[-0.8, -0.12, -0.59], [0.02, -1.45, -0.93], [-0.34, -1.22, -4.06]]}, {"site": "O4", "mean": -2.78, "tensor": [[-1.98, 0.03, -1.9], [-0.06, -1.02, -0.21], [-1.78, 0.04, -5.35]]}, {"site": "O5", "mean": -2.9, "tensor": [[-2.33, 0, 0.27], [0.06, -4.88, -0.04], [0.36, 0, -1.49]]}, {"site": "O6", "mean": -2.14, "tensor": [[-4.14, 1.22, 0.39], [0.93, -1.46, 0], [0.63, -0.12, -0.83]]}, {"site": "O7", "mean": -3.37, "tensor": [[-1.4, 0, 0.06], [0, -7.39, -0.01], [0, 0, -1.33]]}, {"site": "O8", "mean": -2.92, "tensor": [[-2.26, 0.07, 0.29], [0.04, -5.01, -0.06], [0.3, 0.05, -1.48]]}, {"site": "O9", "mean": -2.97, "tensor": [[-1.74, 0, -1.72], [0.02, -1.23, 0.02], [-1.87, 0, -5.92]]}, {"site": "O10", "mean": -2.76, "tensor": [[-5.47, 0, 1.72], [0.04, -0.99, -0.02], [1.48, 0, -1.83]]}, {"site": "O11", "mean": -2.96, "tensor": [[-1.5, -0.04, -0.26], [0.06, -5.12, 0.04], [-0.25, 0.07, -2.27]]}, {"site": "O12", "mean": -2.58, "tensor": [[-1.78, 0, -1.32], [-0.01, -0.96, -0.08], [-1.47, 0.01, -5.0]]}, {"site": "O13", "mean": -2.78, "tensor": [[-5.35, 0.04, 1.77], [-0.22, -1.02, 0.06], [1.89, -0.03, -1.96]]}, {"site": "O14", "mean": -2.86, "tensor": [[-5.83, -0.04, 1.76], [0.12, -1.18, -0.06], [1.48, 0.01, -1.58]]}, {"site": "O15", "mean": -2.8, "tensor": [[-1.57, 0.01, -1.38], [-0.05, -1.16, -0.11], [-1.73, 0.04, -5.68]]}, {"site": "O16", "mean": -2.96, "tensor": [[-2.34, 0, 0.25], [0, -5.09, 0], [0.2, 0, -1.46]]}, {"site": "O17", "mean": -2.92, "tensor": [[-1.51, 0, -0.32], [0.04, -4.89, 0.06], [-0.23, 0, -2.37]]}], "infrared_active_frequencies_cm-1": [36, 42, 52, 56, 62, 63, 66, 69, 72, 73, 96, 99, 99, 100, 105, 107, 107, 109, 116, 124, 126, 129, 138, 142, 146, 153, 160, 165, 169, 172, 176, 186, 189, 194, 194, 197, 202, 202, 208, 212, 216, 223, 224, 224, 230, 233, 234, 234, 238, 238, 242, 248, 250, 251, 255, 256, 257, 261, 262, 263, 265, 270, 271, 271, 274, 275, 276, 281, 281, 281, 287, 290, 293, 294, 295, 304, 308, 312, 315, 337, 340, 343, 353, 364, 366, 380, 383, 384, 398, 400, 401, 410, 418, 421, 445, 448, 452, 468, 469, 476, 477, 483, 511, 515, 520, 525, 527, 535, 542, 650, 654, 657, 661, 662, 664, 668, 697, 711, 732, 749, 759, 770, 775, 849, 860, 884, 927, 950, 957, 1000, 1007, 1015, 1017, 1026, 1039], "permittivity_that_each_adds": [5.36, 0.0, 0.07, 0.01, 0.01, 0.0, 0.01, 0.27, 0.0, 0.07, 0.0, 0.0, 0.0, 0.0, 0.01, 0.09, 0.01, 0.22, 0.15, 0.01, 1.35, 0.02, 0.01, 1.38, 0.01, 0.29, 1.39, 0.06, 0.24, 0.0, 0.29, 0.0, 0.35, 0.05, 0.0, 0.22, 0.0, 0.04, 0.01, 0.05, 0.45, 1.75, 2.69, 0.21, 0.0, 0.14, 0.09, 0.0, 1.0, 0.0, 0.25, 0.03, 0.24, 0.0, 0.76, 0.0, 1.05, 0.08, 0.0, 0.01, 0.25, 0.07, 0.01, 0.23, 0.0, 0.0, 0.09, 0.03, 0.06, 0.0, 0.03, 0.01, 0.0, 0.05, 0.01, 0.0, 0.01, 0.31, 0.28, 0.03, 0.0, 0.02, 0.0, 0.0, 0.0, 0.0, 0.0, 0.0, 0.0, 0.01, 0.0, 0.0, 0.0, 0.0, 0.0, 0.19, 0.25, 0.0, 0.09, 0.05, 0.0, 0.0, 0.01, 0.0, 0.0, 0.44, 0.86, 0.0, 0.41, 0.0, 0.0, 0.0, 0.0, 0.06, 0.0, 0.0, 0.1, 0.0, 0.44, 0.0, 0.3, 0.02, 0.4, 0.14, 0.06, 0.01, 0.0, 0.0, 0.0, 0.0, 0.0, 0.0, 0.0, 0.0, 0.0], "other_optical_frequencies_cm-1": [], "highest_polar_longitudinal_frequency_cm-1": 1039}, "ground_state": {"method": "r²SCAN", "program": "dft", "energy_above_hull_meV_per_atom": 0, "magnetic_order": "none"}, "notes_on_the_results": {"notes": ["The k-mesh may be coarse for the vibrations. It wasn't refined further, since a small error in their forces would change the static permittivity by under 4%.", "Of the 26.2 that the ions add to the mean permittivity, 5.36 comes from the vibration at 36 cm⁻¹ (kinetic energy 89% Ta) and 2.69 from that at 224 cm⁻¹ (81% O and 19% Ta). The polar vibrations' mean frequency, weighted by what each adds and taken over inverse squares, is 74 cm⁻¹.", "The lowest optical vibration's kinetic energy is 89% Ta, and the highest one's 97% O."]}, "run_times": {"this_property": ["r²SCAN DFPT Γ-point phonons, permittivity and Born charges with their ground state (46 atoms, 24 k-points, further k-points of its own for the field's response): 5.3 min on 16 vCPUs (AMD EPYC)."]}}